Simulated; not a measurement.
{"formula": "La2ZrPd9", "space_group": "P4/mmm", "property": "relaxed structure and formation energy", "method": {"name": "r²SCAN", "program": "dft", "known_error": "On alloys and other crystals with few anions or none in our tests, it missed measured formation enthalpies by 0.05 eV per atom and volumes by 1.5% on average. Its competing phases and elements may have used any of our builds. Put on one zero, their energies agreed within 0.13 meV per atom in nine of ten, but about one magnetic run in fifty ended in another state."}, "notes": ["A learned potential took the relaxation's first steps, and DFT finished it. No distortion of lower symmetry was looked for, except any that an order of spins or orbitals brings, so the crystal may be unstable against one.", "The hull is built from a list of measured and predicted phases of these elements, in the same method. Most of those were relaxed by a learned potential and then loosely by DFT, which in a few left the potential's cell as it was.", "In our tests the cohesive energies of 22 transition metals missed by 0.4 eV per atom on average, and a compound carries its elements' errors in proportion.", "The states at the Fermi level are averaged over about 0.1 eV.", "A label such as Pd1 counts that element's sites, in the structure's order.", "Our list of phases has no other structure of this formula, so none was compared."], "structure": {"cell": {"a": 4.13, "c": 12.417}, "sites": [["La", "2g", 0, 0, 0.3301], ["Zr", "1a", 0, 0, 0], ["Pd", "1c", 0.5, 0.5, 0], ["Pd", "2e", 0, 0.5, 0.5], ["Pd", "2h", 0.5, 0.5, 0.3262], ["Pd", "4i", 0, 0.5, 0.1526]], "relaxed_in": "r²SCAN", "before_relaxation": {"source": "a calculated one from the Alexandria database", "space_group": "P4/mmm", "cell": {"a": 4.159, "c": 12.532}, "sites": [["La", "2g", 0, 0, 0.3292], ["Zr", "1a", 0, 0, 0], ["Pd", "1c", 0.5, 0.5, 0], ["Pd", "2e", 0, 0.5, 0.5], ["Pd", "2h", 0.5, 0.5, 0.3262], ["Pd", "4i", 0, 0.5, 0.1534]]}}, "values": {"formation_energy_eV_per_atom": -0.825, "energy_above_hull_meV_per_atom": 4, "cohesive_energy_eV_per_atom": 5.03, "band_gap_eV": 0.0, "states_at_fermi_level_per_eV_per_atom": 0.22, "unenhanced_sommerfeld_coefficient_mJ_per_K2_per_mol_of_atoms": 0.52, "density_g_per_cm3": 10.4, "volume_Å3_per_atom": 17.65, "magnetic_order": "none", "dimensions_of_bonding": 3, "is_polar": false, "nearest_neighbours_Å": {"Pd–Pd": 2.8, "Zr–Pd": 2.8, "La–Pd": 2.92}, "neighbours": {"La": "12 Pd (4 at 2.92, 4 at 2.95 and 4 at 3.02 Å) [cuboctahedron]", "Zr": "12 Pd (8 at 2.80 and 4 at 2.92 Å) [cuboctahedron]", "Pd1": "8 Pd at 2.80 Å and 4 Zr at 2.92 Å [cuboctahedron]", "Pd2": "8 Pd (4 at 2.92 and 4 at 2.99 Å) and 4 La at 2.95 Å [cuboctahedron]", "Pd3": "4 La at 2.92 Å and 8 Pd at 2.99 Å [cuboctahedron]", "Pd4": "2 Zr at 2.80 Å, 8 Pd (2 at 2.80, 4 at 2.92 and 2 at 2.99 Å) and 2 La at 3.02 Å [cuboctahedron]"}, "lowest_mixture_of_other_formulas": [{"formula": "LaPd3", "space_group": "Pm-3m", "share_of_atoms": 0.667, "formation_energy_eV_per_atom": -0.82, "structure_is_from": "the Materials Project"}, {"formula": "ZrPd3", "space_group": "P6_3/mmc", "share_of_atoms": 0.333, "formation_energy_eV_per_atom": -0.847, "structure_is_from": "the Materials Project"}], "energy_above_that_mixture_meV_per_atom": 4}, "notes_on_the_results": {"notes": ["The formation energy is relative to double hcp La, ω-Zr (lower in r²SCAN than its usual form) and fcc Pd (ferromagnetic in r²SCAN, unlike the real metal; the moments lower that metal by about 10 meV per Pd atom).", "The relaxed crystal is itself among the listed phases, one from Alexandria.", "No lower state came from starting with parallel spins."]}, "run_times": {"relaxation_and_ground_state": ["The learned potential PET-MAD, first guess at the structure, which DFT may not use (12 atoms): 10 s on 4 vCPUs (AMD EPYC).", "r²SCAN single point, 5 runs (12 atoms): from 9 s (50 k-points, spin-polarised) to 28 s (432 k-points) on 4 vCPUs (AMD EPYC), summing to 91 s.", "r²SCAN relaxation (12 atoms, 243 k-points, 4 steps): 13 s on 16 vCPUs (AMD EPYC).", "r²SCAN single point with band energies (12 atoms, 196 k-points, bands at 121 k-points): 18 s on 16 vCPUs (AMD EPYC).", "Together these used 15 vCPU-minutes."]}}